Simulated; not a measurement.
{"material": "amorphous Ge₂₁S₄₄Te₃₅", "nominal_atomic_percent": {"Ge": 21.0, "S": 44.0, "Te": 35.0}, "how_its_cells_were_made": "A learned potential (a NEP) cooled 6 melts of about 100 atoms (starting temperature 1200 K) at 0.7 K/ps, under 0.3 GPa, and another, PET-MAD, annealed them. VASP, in r²SCAN+rVV10 without spin, then relaxed each glass's atoms and volume at 0 K. The melts were cooled under a load, which was chosen to bring six trial glasses near their measured densities. So fast a quench leaves more disorder than a real glass has, and the composition may really crystallise or unmix.", "caution": "Some of these results are doubtful; see the notes after them.", "cell": "Number 5 of 6. One cell's values scatter about the glass's.", "atoms_in_the_cell": {"Ge": 21, "S": 44, "Te": 35}, "structure": {"method": "A learned potential's quench, last relaxed in r²SCAN+rVV10 by our DFT code.", "cubic_cell_side_angstrom": 14.647, "positions_angstrom": {"Ge": [[7.9, 3.97, 9.69], [0.55, 10.22, 10.32], [8.06, 10.51, 1.89], [2.0, 1.64, 9.03], [2.96, 5.14, 14.01], [6.6, 2.83, 4.0], [1.99, 11.22, 13.53], [0.82, 12.64, 4.74], [4.71, 2.86, 1.09], [14.45, 6.89, 9.35], [12.15, 8.87, 11.12], [11.29, 11.67, 1.32], [1.22, 2.69, 1.02], [14.16, 3.76, 8.08], [9.76, 9.83, 13.53], [3.48, 8.05, 14.22], [9.84, 2.87, 11.62], [5.02, 10.94, 0.51], [4.93, 1.73, 9.73], [14.18, 11.77, 1.43], [14.35, 10.99, 6.97]], "S": [[0.58, 5.6, 10.94], [12.39, 3.02, 6.97], [1.33, 2.74, 7.22], [2.9, 3.31, 2.36], [3.04, 6.76, 12.45], [14.03, 9.5, 12.04], [7.51, 6.06, 9.06], [1.72, 9.33, 0.04], [10.93, 10.4, 10.03], [1.22, 11.49, 2.85], [11.09, 8.14, 12.94], [5.57, 0.44, 11.44], [5.34, 9.15, 13.84], [0.56, 0.22, 9.85], [10.06, 0.65, 11.52], [9.03, 8.87, 0.72], [3.51, 6.46, 1.1], [6.56, 2.61, 8.46], [0.93, 4.27, 14.07], [10.58, 11.89, 13.85], [12.67, 13.36, 1.85], [13.66, 8.93, 6.43], [4.54, 3.63, 13.65], [13.99, 11.65, 9.08], [9.71, 11.7, 2.88], [1.59, 0.63, 0.37], [3.21, 3.02, 10.38], [8.07, 10.1, 12.05], [3.72, 12.46, 14.18], [12.77, 10.01, 1.51], [7.0, 11.96, 0.55], [12.27, 7.25, 9.62], [1.83, 11.41, 6.32], [2.35, 11.14, 11.31], [0.12, 12.31, 14.0], [7.69, 3.57, 11.87], [5.37, 0.71, 0.83], [1.26, 8.58, 8.99], [13.36, 12.42, 5.5], [6.3, 4.01, 2.12], [10.09, 3.62, 9.5], [14.42, 5.86, 7.37], [1.39, 0.12, 4.5], [3.74, 0.4, 8.36]], "Te": [[12.38, 0.61, 10.44], [10.54, 0.57, 5.19], [5.26, 12.58, 6.65], [10.43, 4.42, 4.44], [9.7, 13.12, 6.83], [9.65, 8.06, 6.44], [3.77, 14.47, 3.93], [7.19, 13.72, 10.27], [4.34, 6.42, 4.41], [12.94, 0.64, 6.66], [3.7, 5.63, 8.36], [9.06, 8.87, 10.25], [1.35, 0.58, 12.51], [13.73, 3.68, 10.63], [7.65, 11.85, 5.43], [13.3, 0.75, 13.08], [13.83, 4.51, 4.13], [8.08, 10.03, 7.72], [10.41, 6.2, 2.32], [9.17, 5.15, 0.15], [4.68, 1.92, 5.5], [4.59, 7.74, 6.76], [7.72, 0.5, 3.55], [5.66, 11.69, 9.25], [11.67, 9.27, 5.1], [7.83, 4.52, 5.51], [14.58, 6.81, 2.76], [1.76, 7.58, 4.6], [7.35, 0.95, 14.17], [13.56, 2.6, 2.2], [11.26, 3.6, 13.68], [9.35, 1.19, 1.5], [6.57, 8.89, 3.35], [5.45, 6.34, 10.33], [4.3, 10.35, 2.93]]}}, "density": {"method": "The volume that VASP's r²SCAN+rVV10 gave after the learned potential's quench.", "known_error": "It was about 4% under the measured density in 32 chalcogenide glasses and films.", "g_per_cm3": 3.91}, "thermal_conductivity": {"method": "Calculated by the harmonic theory of Allen and Feldman, in r²SCAN+rVV10 without spin, by our plane-wave PAW DFT code. That relaxed the cell's atoms again at its volume, to 0.003 eV/Å, and found its force constants by perturbation theory, at 300 eV and Γ. They were interpolated to 4×4×4 wavevectors, with the long-ranged forces of the Born charges. A mode's diffusivity sums its couplings to the others by the heat flux, and we gave that sum's delta function a Gaussian's standard deviation of 0.47 meV, which is four spacings of the lower half of the modes. The modes have Bose–Einstein statistics, and the structure is frozen at every temperature. Anharmonicity, the long free paths of sound waves, any electrons' heat and a film's interfaces are left out.", "known_error": "It usually reads low, and it failed its check on changes. For about 35 chalcogenide glasses and films at room temperature, it gave a median of about 0.75 of the measured value, and 0.6 to 1.15 for eight in ten. Most bulk selenides read about 0.7, as did Ge₂Sb₂Te₅, the best-measured film, while one laboratory's films and two Te-rich glasses mostly read high. It followed the changes among bulk Ge–Ga–Se glasses, but among like tellurides it did worse than assuming none. Other temperatures are unchecked, and many such glasses soften or crystallise below 600 K.", "at_300_k_w_per_m_k": 0.14, "along_x_y_and_z_at_300_k_w_per_m_k": [0.177, 0.104, 0.14], "by_temperature_w_per_m_k": {"100 K": 0.12, "150 K": 0.13, "200 K": 0.135, "250 K": 0.138, "300 K": 0.14, "400 K": 0.142, "500 K": 0.143, "600 K": 0.144}}, "dielectric_response": {"method": "Perturbation theory in r²SCAN+rVV10 by our DFT code, on one shifted k-point, with the ions' part from the harmonic modes at Γ. One soft mode can dominate that part in a cell.", "known_error": "These weren't checked against measurements, and defect levels in a quenched cell's gap can inflate them. In 99 chalcogenide cells the electronic constant was a median 6% above that of a method in VASP, and the static one 9%.", "electronic_dielectric_constant": 7.2, "static_dielectric_constant": 11.2, "mean_born_charges_e": {"Ge": 2.67, "S": -1.49, "Te": 0.27}}, "notes_on_the_results": {"caution": ["Some or all of this glass's cells have partly unmixed, into domains about as wide as a cell. So the values can depend on the cell's size, and needn't be a uniform glass's. "]}, "run_times": ["r²SCAN+rVV10 relaxation, perturbation theory with a field and Allen–Feldman sums in our DFT code (100 atoms): 782 s on 16 vCPUs (AMD EPYC)."]}